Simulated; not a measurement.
{"formula": "Rb3SmP2S8", "space_group": "P2_1", "property": "spontaneous polarisation and its reversal", "method": {"name": "r²SCAN+rVV10, by the Berry phase along a path from a relaxed non-polar structure, at 0 K", "program": "Our DFT code, with our own scripts for that structure, the path, the branch and the barrier", "known_error": "In our tests on 22 ferroelectric phases, the polarisation at 0 K was typically 28% from the one measured at finite temperature and usually too high, by half or more in all five with barriers under 5 meV per atom. At worst it was 6.6 times the measured one in SrBi₂Ta₂O₉ and 3.5 times in Sn₂P₂S₆, or 1.9 and 2.3 times other published values, which we took up only after seeing those misses. No measurement tests the barrier or the field."}, "notes": ["The polarisation is the change from the reference, a non-polar structure halfway to the reversed crystal, on the one branch that the Berry phase follows over 6 points of a path from there to the crystal, which are interpolated and not relaxed. It is the charge that this route carries, and one that moves other atoms, or turns whole molecules, can give another size or the opposite sign.", "The reference was relaxed with its symmetry held, and is given with its own axes, origin and order of sites.", "The shifts of the crystal's sites run from the reference to the crystal, and are measured from the mean of the S atoms.", "The reference is the top of the path. Another route could be easier.", "The ideal field comes from the path's steepest slope of the energy against the polarisation, with the whole crystal turning over at once. Real crystals switch at far lower fields, by moving the walls between domains, if they don't break down first.", "The search went on to far references, which take a large shear, or a shift of over 1.2 Å for some atom or 0.56 Å as a root mean square.", "References were sought only in the crystal's primitive cell. An antipolar order that needs a larger cell wasn't tried, and could lie far lower, even below the crystal.", "The tests that give the known error had no compound of Sm.", "The remaining notes are on the crystal's structure and ground state.", "Sm is calculated as trivalent, with its 4f electrons held in the core, so their moment and levels are left out. Its PAW file is pslibrary's, regenerated with an added f projector that was set by agreement with VASP.", "Sm's empty 4f level may really lie below the conduction band, and narrow the gap.", "The gap in r²SCAN+rVV10 is usually too narrow, unless a real 4f level lies inside it."], "structure": {"cell": {"a": 9.624, "b": 6.758, "c": 11.373, "beta": 89.37}, "sites": [["Rb", "2a", 0.0995, -0.001, 0.347], ["Rb", "2a", 0.1348, 0.4961, 0.0878], ["Rb", "2a", 0.3421, 0.5, 0.5657], ["Sm", "2a", 0.3888, 0.9792, 0.8493], ["P", "2a", 0.1302, 0.0018, 0.6857], ["P", "2a", 0.4067, 0.0192, 0.1607], ["S", "2a", 0.0564, 0.5072, 0.3917], ["S", "2a", 0.1497, 0.7523, 0.7891], ["S", "2a", 0.1585, 0.242, 0.7938], ["S", "2a", 0.2302, 0.9987, 0.0633], ["S", "2a", 0.3039, 0.9975, 0.5805], ["S", "2a", 0.3981, 0.2592, 0.2695], ["S", "2a", 0.433, 0.5748, 0.9557], ["S", "2a", 0.4307, 0.7703, 0.2591]], "relaxed_in": "r²SCAN+rVV10", "starting_structure": "a calculated one from the Materials Project"}, "values": {"spontaneous_polarisation_μC_per_cm2": 5.0, "switching_barrier_upper_bound_meV_per_atom": 4.4, "polar_well_depth_upper_bound_meV_per_atom": 4.4, "ideal_switching_field_upper_bound_MV_per_cm": 8.4, "its_components_along_the_axes_μC_per_cm2": {"b": -5.0}, "quanta_between_branches_μC_per_cm2": {"b": 14.6}, "shifts_along_the_polarisation_Å": {"Rb1": 0.09, "Rb2": 0.11, "Rb3": 0.09, "Sm": 0.23, "P1": 0.07, "P2": -0.04, "S1": 0.04, "S2": 0.1, "S3": 0.11, "S4": 0.09, "S5": 0.1, "S6": 0.01, "S7": -0.42, "S8": -0.03}, "reference_band_gap_eV": 2.41, "reference_energy_above_the_crystal_meV_per_atom": 4.4, "reference_structure": {"space_group": "P2_1/m", "cell": {"a": 9.528, "b": 6.719, "c": 11.516, "beta": 90.44}, "sites": [["Rb", "2e", 0.0989, 0.25, 0.1532], ["Rb", "2e", 0.6512, 0.25, 0.0668], ["Rb", "2e", 0.8674, 0.25, 0.5959], ["Sm", "2e", 0.3884, 0.25, 0.6479], ["P", "2e", 0.1339, 0.25, 0.8197], ["P", "2e", 0.4056, 0.25, 0.3413], ["S", "2e", 0.2272, 0.25, 0.4394], ["S", "2e", 0.3069, 0.25, 0.925], ["S", "2e", 0.5737, 0.25, 0.453], ["S", "2e", 0.9439, 0.25, 0.8941], ["S", "4f", 0.1589, 0.0043, 0.7142], ["S", "4f", 0.4099, 0.0028, 0.2389]]}}, "ground_state": {"method": "r²SCAN+rVV10", "program": "our DFT code", "energy_above_hull_meV_per_atom": 0, "magnetic_order_without_4f_moments": "none"}, "notes_on_the_results": {"notes": ["The path has a gap at every point that was calculated.", "A far one, in space group C222_1, lies 599 meV per atom above the crystal. It gives no polarisation, since it has no gap, or one under 0.15 eV, in r²SCAN+rVV10 (whose gaps are usually too narrow)."]}, "run_times": {"this_property": ["Our DFT code, r²SCAN+rVV10 relaxation, 5 runs (28 atoms): from 11 s (15 k-points, 2 steps) to 2.1 min (12 k-points, 25 steps) on 16 vCPUs (Intel Xeon), summing to 4.9 min.", "Our DFT code, r²SCAN+rVV10 single point, 3 runs (28 atoms): from 19 s (60 k-points) to 64 s (112 k-points) on 16 vCPUs (Intel Xeon), summing to 1.9 min.", "Our DFT code, r²SCAN+rVV10 single point with band energies, 2 runs (28 atoms, 12 k-points): 19 s (bands at 24 k-points) and 40 s (bands at 59 k-points) on 16 vCPUs (Intel Xeon).", "Our DFT code, r²SCAN+rVV10 single point with Berry-phase polarisation, 6 runs (28 atoms, 60 k-points): 20 to 42 s each on 16 vCPUs (Intel Xeon), summing to 2.8 min.", "The learned potential PET-OMat, screening of polarisation-switching paths (28 atoms, 2 paths): 25 s on 4 vCPUs (AMD EPYC).", "Together these used 2.9 vCPU-hours."]}}